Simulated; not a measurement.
{"formula": "Cu3MgScSe4", "space_group": "P-43m", "property": "large polarons", "method": {"name": "r²SCAN, by Fröhlich's model and Feynman's solution of it, from the band masses, the Born charges and the vibrations at Γ", "program": "dft", "known_error": "In our tests on six simple semiconductors and halides, the electrons' coupling lay within 20% of the value that follows from measurements in five (listed by Devreese, arXiv:cond-mat/0004497) and was half of it in CuCl (whose measured phonon we took from memory), and holes, edges of d or f bands and compounds of Pb, Bi or Po weren't tested."}, "notes": ["Spin–orbit coupling is left out. Where an edge is made of the levels of Se, other than s levels, it can change that carrier's mass severalfold, and the other values change with the mass.", "Masses are in electron masses, at the polar phonons' energy from each band edge, and α is the Fröhlich coupling. The model leaves out short-range forces, which can trap a carrier whatever its α.", "The remaining notes are on the crystal's structure and ground state.", "r²SCAN puts Cu's and Ag's filled d levels too high, so such a compound's gap is typically 0.6 to 1.1 eV too narrow, and can close."], "values": {"electron_frohlich_coupling": 0.499, "electron_polaron_binding_meV": 14, "electron_polaron_mass_m_e": 0.31, "hole_frohlich_coupling": 0.971, "hole_polaron_binding_meV": 28, "hole_polaron_mass_m_e": 1.4, "mean_longitudinal_polar_phonon_meV": 29}, "structure": {"cell": {"a": 5.816}, "sites": [["Cu", "3c", 0, 0.5, 0.5], ["Mg", "1a", 0, 0, 0], ["Sc", "1b", 0.5, 0.5, 0.5], ["Se", "4e", 0.252, 0.252, 0.252]], "relaxed_in": "r²SCAN", "starting_structure": "a calculated one from the Alexandria database"}, "ground_state": {"method": "r²SCAN", "program": "dft", "energy_above_hull_meV_per_atom": 96, "magnetic_order": "none"}, "notes_on_the_results": {"notes": ["ε∞ is 6.69 and ε₀ is 9.29, and 1/ε∞ − 1/ε₀, as a mean over directions, is 0.0419. The longitudinal polar modes that screen most lie between 14 and 44 meV. One mean stands for them only roughly.", "Electrons, at Γ: the conductivity mass is 0.28, and α uses ⟨√m⟩² = 0.28. Summed over the polar modes, α is 0.50, and with a mean phonon of 29 meV the length √(ħ/2mω) is 21.8 Å. The polaron is bound by 14.3 meV, and its mass is 0.31.", "Holes, at Γ: the conductivity mass is 1.2, and α uses ⟨√m⟩² = 1.1, over 3 bands. Summed over the polar modes, α is 0.97, and with a mean phonon of 29 meV the length √(ħ/2mω) is 11.2 Å. The polaron is bound by 28.1 meV, and its mass is 1.4. By direction and band, the masses run from about 0.25 to 3.7 or more, so one mass stands for them only roughly. Another valley at R, 0.10 eV further from the gap, is left out."]}, "run_times": {"this_property": ["r²SCAN DFPT Γ-point phonons, permittivity and Born charges with their ground state (9 atoms, 5×5×5 k-mesh, further k-points of its own for the field's response): 53 s on 16 vCPUs (Intel Xeon).", "r²SCAN single point with band energies, 4 runs (9 atoms, 54 k-points): from 8 s (bands at 2 k-points) to 33 s (bands at 49 k-points) on 4 vCPUs (Intel Xeon), summing to 62 s.", "Together these used 18 vCPU-minutes."]}}